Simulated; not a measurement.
{"formula": "Bi2Te3", "space_group": "R-3m", "property": "point defect", "of": {"defect": "F on Te's site", "site": ["Te", "3a", 0, 0, 0]}, "method": {"name": "HSE06 supercell at one k-point, with the atoms relaxed from where r²SCAN+rVV10 left them after a search in PBEsol, and corrected for its size, with r²SCAN+rVV10's changes of energy in a larger supercell of 95 atoms", "program": "VASP 6.6.1, with our DFT code for the band gap and the permittivities, and pydefect 0.10.1 for the correction", "known_error": "Twenty donors' levels were 0.13 eV from measured ones on average, but the eight deeper than 0.1 eV were 0.3 off and the worst 1.2; those tests had no larger supercell and no relaxation in the hybrid."}, "notes": ["Only the nearest neighbours are listed, so longer bonds may be left out. An element's sites are numbered in the order in which the structure lists them.", "The remaining notes are on the crystal's structure and ground state.", "The ground state's two gaps alone don't show whether spin–orbit coupling has inverted the bands.", "Without spin–orbit coupling, the gap in r²SCAN+rVV10 of a compound of Pb, Bi or Po can be far wider than the real one, as it is in PbTe and Bi₂Te₃.", "With spin–orbit coupling a gap in r²SCAN+rVV10 is usually too narrow, unless the bands are inverted, so it needn't be nearer the real one than the gap without."], "caution": "Some of these results are doubtful; see the notes after them.", "values": {"host_band_gap_eV": 0.87, "stable_charges": [1, -1], "further_charges_may_be_stable": true, "transition_levels": [{"charges": "+1/-1", "above_valence_band_eV": 0.76, "below_conduction_band_eV": 0.1}]}, "structure": {"cell": {"a": 4.393, "c": 31.468}, "sites": [["Bi", "6c", 0, 0, 0.3982], ["Te", "3a", 0, 0, 0], ["Te", "6c", 0, 0, 0.2141]], "relaxed_in": "r²SCAN+rVV10", "starting_structure": "a measured one from the Crystallography Open Database"}, "ground_state": {"method": "r²SCAN+rVV10", "program": "our DFT code", "energy_above_hull_meV_per_atom": 0, "magnetic_order": "none"}, "notes_on_the_results": {"notes": ["Charges from +1 to −1 were calculated, in a supercell of 50 atoms whose images lie 11.6 Å apart. There, at one mean-value k-point, away from Γ, VASP relaxed 21 defect structures with PBEsol, and then, with r²SCAN+rVV10, the best at each charge that the defect held. A relaxation stops, often at its first step in the second functional, once it is predicted to gain under 4 meV more in the first or 8 meV in the second, and that gain is counted. One that runs out of steps may have up to 50 meV left. The size correction (after Kumagai and Oba) uses a static permittivity of 23 to 101 by axis. Each of two sites of Te had its own search through the charges. The numbers here are for the site Te1, on which the defect costs least in r²SCAN+rVV10, to within 0.05 eV, at a charge of −1.", "VASP then relaxed the perfect cell and two of the defect's structures in HSE06, on the same lattice but without dispersion forces. The perfect cell's atoms moved by up to 0.04 Å, which gained 0.05 eV, and the defect's structures were given the same moves beforehand. The valence-band top is the perfect cell's highest level, moved by r²SCAN's step from its k-point to the true top. The gap of 0.87 eV is HSE06's by our DFT code on r²SCAN's structure, plus the 0.01 eV by which relaxing widened it at the cell's k-point. These values leave out spin–orbit coupling, which narrows the ground state's gap by 0.63 eV.", "With r²SCAN+rVV10, VASP also relaxed the states that are stable or nearly so in a larger supercell, of 95 atoms whose images lie 15.2 Å apart, and corrected them likewise. That changed their energies by −0.07 eV at +1 and −0.08 eV at −1. HSE06 wasn't run in that cell, and its energies at those charges are given the same changes.", "As the Fermi level rises through the gap, the defect's charge goes from +1 to −1. (+1/−1) lies 0.76 eV above the valence-band top and 0.10 eV below the conduction-band bottom. It takes more than one electron at once, but there the charge 0 lies 0.10 eV higher by a hydrogen-like estimate, so near that a negative U isn't shown.", "Counting from the valence-band top, the study from r²SCAN+rVV10's energies, in HSE06's gap of 0.86 eV on r²SCAN's structure, has (+1/−1) at 0.65 eV.", "At a charge of +1, it has 3 Bi at 2.56 Å, where Te had 6 Bi at 3.24 Å, and lies 1.2 Å off the site. At a charge of −1, it has 3 Bi at 2.54 to 2.58 Å, where Te had 6 Bi at 3.24 Å, and lies 1.3 Å off the site.", "The defect's own relaxation in HSE06 gained 0.02 eV at +1 and 0.03 eV at −1.", "The levels on the other site are only for information, and are from r²SCAN+rVV10's energies in the first supercell, counted from HSE06's valence-band top. On Te2 it costs 0.04 eV less in mid-gap, and has (+1/−1) at 0.77 eV.", "The level (+1/−1) lies so near the conduction-band bottom that the charge −1 may not be stable.", "The remaining notes are on the crystal's structure and ground state.", "Learned potentials relaxed some other structures of this formula and put them higher, and DFT didn't calculate them, so one may still be lower."]}, "run_times": {"this_property": ["Our DFT code, r²SCAN single point, 2 runs (5 atoms): 4 s (64 k-points) and 5 s (338 k-points) on 4 vCPUs (AMD EPYC).", "Our DFT code, r²SCAN single point with band energies, 3 runs (5 atoms): from 5 s (144 k-points, bands at 23 k-points) to 10 s (144 k-points, bands at 94 k-points) on 4 vCPUs (AMD EPYC), summing to 21 s.", "Our DFT code, HSE06 single point with band energies (5 atoms, 100 k-points, bands at 6 k-points): 66 s on 16 vCPUs (AMD EPYC).", "Our DFT code, r²SCAN DFPT Γ-point phonons, permittivity and Born charges with their ground state (5 atoms, 338 k-points, 3,136-point k-mesh for the density and further k-points of its own for the field's response): 84 s on 16 vCPUs (AMD EPYC).", "pydefect, finite-size charge corrections, 23 runs: 2 to 3 s each on 4 vCPUs, summing to 53 s.", "Its runs, timed or not, include those on the perfect crystal, and the semilocal search for the defect's structures."]}}